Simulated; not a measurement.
{"formula": "Ni2PdAl2", "space_group": "P4/mbm", "property": "orbital make-up of the electronic states", "method": {"name": "r²SCAN, with Löwdin's projections of the states", "program": "our DFT code", "known_error": "In our tests on 61 crystals, our DFT code and VASP agreed within 0.05 eV on a centre and 1 point on a share nine times in ten, but another choice of orbitals often changes a share by 10 to 60% of itself, and typically moves a centre by 0.1 eV, or by 0.3 for an early metal's d and 0.7 for a metal's p."}, "notes": ["Our DFT code projects the states on free atoms' orbitals, made orthogonal by Löwdin's method, and our own script averages over energy, so counts and shares are approximate.", "A shell's centre is the mean energy of the middle 80% of its filled states, over all its element's atoms, and its marks are the means around their 10% and 90% points. Its count includes its share of the bonds, so a formally empty shell has one too.", "Energies are from the Fermi level, and states are counted down to −12 eV, or −17 for Al 3p. A shell may have gaps between its marks, so its centre is a mean and needn't be a level. Weight in a distant band can pull a mark far out, and the centre too.", "Densities of states are of both spins, and are converged to about 5%, except beside narrow peaks and in dips. Those at the Fermi level are averaged over about 0.1 eV, so beside a steep edge they take in its tail.", "The rest of the states lies in shells that aren't named, such as most elements' outer s, or in no orbital, as between the atoms. Most metals' empty p shells aren't projected on, so their neighbours' counts and shares take in part of that weight."], "values": {"filled_shells": {"Ni 3d": {"electrons_per_atom": 8.9, "centre_eV": -2.06, "lower_mark_eV": -3.8, "upper_mark_eV": -1.0}, "Pd 4d": {"electrons_per_atom": 9.3, "centre_eV": -3.06, "lower_mark_eV": -4.9, "upper_mark_eV": -1.3}, "Al 3p": {"electrons_per_atom": 2.4, "centre_eV": -4.03, "lower_mark_eV": -7.6, "upper_mark_eV": -0.9}}, "states_at_the_fermi_level_per_eV_per_atom": 0.39, "mean_states_per_eV_per_atom_in_ranges_from_the_fermi_level": {"−1.5 to 0 eV": 1.07, "−0.3 to 0 eV": 0.37, "0 to 0.3 eV": 0.39, "0 to 1.5 eV": 0.27}, "shares_at_the_fermi_level_percent": {"Ni 3d": 45, "Al 3p": 32, "Pd 4d": 11, "the rest": 12}, "states_at_the_fermi_level_per_eV_per_atom_of_its_element": {"Ni 3d": 0.43, "Pd 4d": 0.22, "Al 3p": 0.31}}, "structure": {"cell": {"a": 6.858, "c": 2.679}, "sites": [["Ni", "4g", 0.126, 0.626, 0], ["Pd", "2a", 0, 0, 0], ["Al", "4h", 0.329, 0.829, 0.5]], "relaxed_in": "r²SCAN", "starting_structure": "a calculated one from the Alexandria database"}, "ground_state": {"method": "r²SCAN", "program": "our DFT code", "energy_above_hull_meV_per_atom": 102, "magnetic_order": "none"}, "notes_on_the_results": {"notes": ["Within 1.5 eV of the Fermi level the density of states, per eV and atom and averaged over about 0.1 eV, is highest (2.48) at the lower end of that range. Within 1.5 eV of the Fermi level it is lowest (0.18) at the upper end of that range."]}, "run_times": {"this_property": ["Our DFT code, r²SCAN single point with density of states (10 atoms, 325 k-points, 2,400-point k-mesh for the density of states): 27 s on 16 vCPUs (Intel Xeon)."]}}